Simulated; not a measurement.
{"formula": "FeAs3O9", "space_group": "Cc", "property": "band gap and magnetic moments under pressure", "method": {"name": "r²SCAN+U (U = 2.5 eV on Fe), from cells of slightly less and more volume with the shape and atoms relaxed, at 0 K", "program": "dft", "known_error": "In our tests of r²SCAN on nine mostly stiff crystals without moments, the gap's dE/d ln V was on average 1.0 eV from the measured one and its dE/dP 7 meV per GPa, though a soft crystal's error per GPa can be many times that, and those tests say nothing of a magnet's slopes."}, "notes": ["The remaining notes are on the crystal's structure and ground state.", "In our tests on oxides, the gap in r²SCAN with a U missed measured ones by 0.5 eV on average, and was about as often too wide as too narrow.", "r²SCAN+U can choose the wrong magnetic order, or give one to a crystal that really has none."], "caution": "Some of these results are doubtful; see the notes after them.", "values": {"gap_slope_with_pressure_meV_per_GPa": 12.8, "gap_slope_with_log_volume_eV": -0.59, "least_direct_gap_slope_with_log_volume_eV": -0.75, "log_moment_slope_with_log_volume": -0.01, "hydrostatic_bulk_modulus_GPa": 46.3}, "structure": {"cell": {"a": 13.671, "b": 6.713, "c": 9.796, "beta": 127.26}, "sites": [["Fe", "4a", 0, 0.2339, 0], ["As", "4a", 0.132, 0.105, 0.8184], ["As", "4a", 0.2386, 0.454, 0.724], ["As", "4a", 0.3665, 0.0793, 0.6778], ["O", "4a", 0.0164, 0.1055, 0.829], ["O", "4a", 0.1256, 0.0507, 0.1839], ["O", "4a", 0.1426, 0.345, 0.7632], ["O", "4a", 0.1506, 0.3857, 0.0702], ["O", "4a", 0.2601, 0.2688, 0.6186], ["O", "4a", 0.2785, 0.0911, 0.0129], ["O", "4a", 0.3644, 0.4708, 0.4084], ["O", "4a", 0.4031, 0.029, 0.3538], ["O", "4a", 0.4758, 0.1673, 0.6714]], "relaxed_in": "r²SCAN+U (U = 2.5 eV on Fe)", "starting_structure": "a calculated one from the Alexandria database"}, "ground_state": {"method": "r²SCAN+U", "program": "dft", "energy_above_hull_meV_per_atom": 23, "band_gap_eV": 3.04, "magnetic_order": "antiferromagnetic"}, "notes_on_the_results": {"notes": ["With 2% less and more volume (steps of 0.02 in ln V), and the shape and atoms relaxed, in the same magnetic order, the pressure changes by +0.95 and −0.91 GPa, which is a bulk modulus of 46.3 GPa. Each 1% of volume changes a by 0.32%, b by 0.16% and c by 0.36%, and the angles too.", "The r²SCAN+U gap changes by +10 meV when squeezed and by −14 meV when stretched, so dE/d ln V is −0.59 eV and dE/dP is 12.8 meV per GPa.", "The least direct gap changes by +13 meV when squeezed and by −18 meV when stretched, so its dE/d ln V is −0.75 eV and its dE/dP is 16.3 meV per GPa.", "The integral of the spin density's size, which is 0.38 μB per atom, changes by +0.03% when squeezed and by −0.03% when stretched, so d ln m/d ln V is −0.01.", "A slope of under 1 eV in the volume is within the method's error, so even its sign is unsure."]}, "run_times": {"this_property": ["r²SCAN+U relaxation in a fixed cell, 7 runs (26 atoms, 120 k-points, spin-polarised): from 74 s (4 steps) to 6.8 min (5 steps) on 16 vCPUs, summing to 32 min.", "r²SCAN+U single point with band energies, 3 runs (26 atoms, 120 k-points, bands at 78 k-points, spin-polarised): 55 s to 2.5 min each on 16 vCPUs, summing to 5.8 min.", "Together these used 10 vCPU-hours."]}}